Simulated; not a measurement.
{"formula": "Nb3Br8", "space_group": "R-3m", "property": "relaxed structure and ground state", "method": {"name": "optB86b-vdW", "program": "VASP 6.6.1", "in_general": "The crystal is relaxed with density functional theory in VASP, a plane-wave PAW code, using optB86b-vdW, a nonlocal van der Waals functional, with spin. DFT starts from a learned potential's guess (PET-MAD or PET-OMat) where that lies near the starting structure, and from the starting structure too where the guess goes far. A few collinear magnetic orders are tried wherever a moment survives, and the relaxation keeps the starting symmetry unless such an order lowers it. All this is at 0 K, for perfectly ordered crystals, without zero-point energy, spin–orbit coupling or a Hubbard U. VASP gives the energies, forces and stresses, and our own optimiser moves the atoms and the cell, with the stress corrected for the finite cutoff."}, "structure": {"cell": {"a": 7.077, "c": 38.816}, "sites": [["Nb", "18h", 0.1349, 0.8651, 0.4157], ["Br", "6c", 0, 0, 0.2145], ["Br", "6c", 0, 0, 0.3647], ["Br", "18h", 0.1634, 0.8366, 0.9548], ["Br", "18h", 0.1666, 0.8334, 0.539]], "relaxed_in": "optB86b-vdW", "starting_structure": "a measured one from the Crystallography Open Database", "before_relaxation": {"space_group": "R-3m", "cell": {"a": 7.08, "c": 38.975}, "sites": [["Nb", "18h", 0.1357, 0.8643, 0.4159], ["Br", "6c", 0, 0, 0.2152], ["Br", "6c", 0, 0, 0.3648], ["Br", "18h", 0.163, 0.837, 0.9545], ["Br", "18h", 0.1663, 0.8337, 0.5398]]}}, "values": {"volume_Å3_per_atom": 25.51, "density_g_per_cm3": 5.43, "formation_energy_eV_per_atom": -0.971, "band_gap_eV": 0.06, "least_direct_gap_eV": 0.06, "magnetic_order": "none"}, "measured": ["Measured at an unlisted temperature: a = 7.080 Å and c = 38.975 Å (Journal of the Less-Common Metals 11, 31, 1966; COD 1539108). The relaxed volume is 0.5% smaller. In the measured cell, the relaxed fractional coordinates put every atom within 0.04 Å of its measured place."], "notes_on_the_results": {"notes": ["Relaxed Nb₃Br₈: space group R-3m, 22 atoms in the primitive cell, 25.51 Å³ per atom, 5.43 g/cm³", "Neighbours: Nb has 6 Br at 2.57 to 2.81 Å and 2 Nb at 2.86 Å [NbBr₆ octahedron, angles 80 to 111°]. Br1 has 3 Nb at 2.81 Å. Br2 has 3 Nb at 2.58 Å. Br3 has 2 Nb at 2.70 Å (103° apart). Br4 has 2 Nb at 2.57 Å (68° apart).", "The strongest bonds, judged by their lengths, form layers, and the shortest contact between those is Br–Br at 3.63 Å.", "Formation energy: −0.971 eV per atom, from bcc Nb (space group Im-3m) and solid Br₂ (space group Cmce).", "Magnetism: no moments. No lower state came from starting with parallel or opposed spins.", "Band gap (optB86b-vdW): 0.06 eV, direct, at the zone-boundary point k = (0, 0, 1.5). Here k is in the reciprocal axes of the conventional cell."]}, "run_times": {"this_calculation": ["VASP, optB86b-vdW single point, 7 runs: from 95 s (22 atoms, 32 k-points, light settings) to 16 min (22 atoms, 32 k-points, spin-polarised, light settings) on 32 vCPUs, summing to 50 min.", "The learned potential PET-OMat, finite-difference Hessian to precondition DFT's relaxation, 2 runs (22 atoms): 8 to 9 s each on 4 vCPUs (AMD EPYC).", "VASP, optB86b-vdW relaxation, 2 runs (22 atoms): 6.8 min (100 k-points, 3 steps) and 8.5 min (25 k-points, 6 steps) on 32 vCPUs (AMD EPYC).", "VASP, optB86b-vdW single point with band energies (22 atoms, 49 k-points, bands at 39 k-points): 4.9 min on 32 vCPUs (AMD EPYC).", "Together these used 37 vCPU-hours."]}}